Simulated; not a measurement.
{"formula": "In2NpBr6", "space_group": "P2_1/c", "property": "magnetic ordering temperature, exchange couplings and magnons", "method": {"name": "r²SCAN+U (U = 1 eV on Np) fit to collinear orders' energies, with a classical Monte Carlo", "program": "The DFT code and UppASD 6.0.2", "known_error": "Our tests had too few crystals with such spins to give its error."}, "notes": ["These values belong to the calculated collinear order, which may well not be the real one, and another order would have others.", "The couplings are from the energies of collinear orders, with the relaxed crystal held. 13 runs were made, in cells of up to 36 atoms. The k-meshes have 8 to 18 points.", "The Curie–Weiss temperature is much rougher than an ordering temperature, and can have the wrong sign where couplings compete.", "With the same couplings, quantum spins S would have mean-field and Curie–Weiss temperatures (S + 1)/S times as large as these classical ones.", "With a U the couplings and magnons may still be too strong. Classical spins order too low, which can hide that in the temperature.", "The remaining notes are on the crystal's structure and ground state.", "The ground state's moments on neptunium are the spins alone, without the orbital moments that spin–orbit coupling brings. The real moments on neptunium, and their order, may be quite different, or they may vanish.", "r²SCAN+U can choose the wrong magnetic order, or give one to a crystal that really has none."], "caution": "Some of these results are doubtful; see the notes after them.", "values": {"curie_temperature_K": null}, "structure": {"cell": {"a": 7.472, "b": 8.462, "c": 12.601, "beta": 123.89}, "sites": [["In", "4e", 0.2851, 0.0988, 0.7618], ["Np", "2a", 0, 0, 0], ["Br", "4e", 0.1479, 0.0299, 0.2556], ["Br", "4e", 0.2278, 0.7209, 0.0546], ["Br", "4e", 0.3547, 0.1692, 0.0428]], "relaxed_in": "r²SCAN+U (U = 1 eV on Np)", "starting_structure": "a calculated one from the Open Quantum Materials Database"}, "ground_state": {"method": "r²SCAN+U", "program": "dft", "energy_above_hull_meV_per_atom": 97, "magnetic_order": "ferromagnetic", "kind_of_order_is_decided_in_this_method": false}, "notes_on_the_results": {"notes": ["Because of the f moments of Np, none of the figures below is given as a value.", "They are fitted to E = −Σ J e·e over pairs of unit vectors, so a positive J favours parallel spins. There are 4 couplings, out to 8.5 Å, which take in those of longer bonds. The fit misses the energies by 0.00 meV per spin, where those energies span 0.39 meV per spin. The spins are Np 3.0 μB, by the orders' net moments. Spin–orbit coupling is left out, and the functional describes the f moments of Np badly, so what follows may be far from the truth.", "The chief couplings in meV, each with the first atom's number of such neighbours: Np–Np +0.02 (2 at 7.47 Å), +0.04 (4 at 7.59 Å), +0.06 (4 at 7.81 Å), +0.03 (2 at 8.46 Å).", "All of one atom's couplings add up to: Np +0.48 meV.", "In the model this order is stable against every small turn, so no spiral, canting or other order lies lower.", "In a classical Monte Carlo (UppASD) it orders at 1.5 K, against 1.9 K in mean field. The Curie–Weiss temperature is +1.9 K for these classical spins.", "Magnons, by UppASD's linear spin-wave theory without anisotropy: their band is 0.51 meV wide, and the stiffness D of ħω = Dq² is 3.1 meV Å², the geometric mean of three principal values that run from 2.2 to 3.8. That is an exchange stiffness A of 0.01 pJ/m.", "The remaining notes are on the crystal's structure and ground state.", "The magnetic order is undecided, since the lowest states are too close to rank with confidence. The spins lie 7.5 Å or more apart and hardly couple, so they would be paramagnetic at all but the lowest temperatures.", "The gap depends on the order: in r²SCAN+U and on the same k-points, another state, with opposed spins and no net moment, has a gap that is 0.07 eV wider."]}, "run_times": {"this_property": ["r²SCAN+U single point, 12 runs (spin-polarised): from 16 s (18 atoms, 18 k-points) to 1.7 min (36 atoms, 9 k-points) on 16 vCPUs, summing to 11 min.", "r²SCAN+U single point (18 atoms, 18 k-points, spin-polarised): 45 s on 4 vCPUs (AMD EPYC).", "UppASD, classical Heisenberg Monte Carlo temperature scan with the model's ground state and spin waves (2 spins and 12 couplings per cell, supercells of some thousands of spins): 13 s on 16 vCPUs (Intel Xeon).", "Together these used 2.9 vCPU-hours."]}}